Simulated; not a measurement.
{"title": "Selective deposition: HfI₄ [hafnium tetraiodide] on a layer of the inhibitor Hacac [acetylacetone (enol)] on amorphous Si₃N₄ with 4.3 NH₂ and 4.3 NH per nm²", "layer": {"each_molecule_binds_by": "Hacac + NH₂* → C₅H₇O₂* + NH₃", "molecules_in_the_full_cell": 4, "molecules_per_nm2": 3.4, "note": "The layer is taken as given here, whether or not it would form and last at a process's temperature."}, "notation": "A star marks what is bound to the surface, and an inhibitor's group is written as its formula in square brackets.", "series": [{"series": "Selective deposition: HfI₄ [hafnium tetraiodide] on a layer of Hacac [acetylacetone (enol)] on each surface", "what_changes": "the surface"}, {"series": "Selective deposition: each precursor on a layer of Hacac [acetylacetone (enol)] on amorphous Si₃N₄ with 4.3 NH₂ and 4.3 NH per nm²", "what_changes": "the precursor"}, {"series": "Selective deposition: HfI₄ [hafnium tetraiodide] on a layer of each inhibitor on amorphous Si₃N₄ with 4.3 NH₂ and 4.3 NH per nm²", "what_changes": "the inhibitor"}], "method": {"slab": "The slab was cut from a glass that learned NEP potentials quenched from the melt, and that r²SCAN+rVV10 relaxed to zero stress. Its lower part is held, and the cut bonds there are capped with H. The learned PET-MAD-S 1.6 annealed both the glass and the slab's top, and r²SCAN+rVV10 then chose among several forms. Learned potentials proposed the layer's packing. For this record DFT relaxed all but the 39 held atoms of the slab's 149 (Si₃₁C₂₀H₄₈N₄₂O₈), in a periodic cell of 10.73 by 10.87 Å at 87° (1.16 nm²) that is 30 Å high. Those atoms and that height are the full layer's.", "dft": "Plane-wave PAW DFT, with a cutoff of 540 eV (around which the plane waves fade out), the Γ point alone, Gaussian smearing of 0.01 eV and a dipole correction. Each gas is one molecule in a box, at the same cutoff. Structures were converged on r²SCAN+rVV10's own forces, to 0.05 eV/Å, or at worst 0.1, unless a doubt says otherwise, by our optimiser, in which a learned potential only chooses the next point. Each energy is then a single point with a search for lower electronic states, magnetic ones included. The values in HSE06-D3(BJ), optB88-vdW, rev-vdW-DF2 and ωB97M-V are such single points on r²SCAN+rVV10's structures, and not those methods' own minima or saddles.", "search": "The structures were proposed by the potential PET-MAD (PET-MAD-S 1.6, learned from r²SCAN without spin), with D3(BJ) added. For binding, the whole precursor was dropped on the layer from up to 32 starts, and the lowest were briefly annealed with the layer. A reaction's own start counts as bound too, unless the potential's way in to it has a hump that would hinder it. A lower start behind such a hump is noted, or listed as a reaction if it binds by over 1.8 eV. Each search's energies count from the lowest, in DFT, of a few forms of the layer alone, among them any lower one that it had itself made. These reactions were searched, unless a note says otherwise: the sort that is fastest on the clean face and up to two others, at the roomiest places that the layer leaves, and the likeliest of a few sorts of attack on the inhibitor. For each, the precursor was lowered into the layer from up to 32 starts, held with its bonds half made, and annealed. The lowest structures were climbed to saddles, or scanned along those bonds. Where the top was low, the precursor was also drawn back out by stages, to look for a higher point on its way in. DFT then converged the best path's top and its products, but didn't follow the path between them. A saddle has a negative curvature in DFT along the reacting bonds, and may have soft unstable motions besides. Where none was reached, the top is a structure that springs held, without the springs' energy, which can lie above or below the true saddle. Where the way in has a top too, the values are for the one whose free energy at 500 K is estimated to be higher, and each rate takes whichever is higher by its own method and temperature. One search or more was repeated with springs that keep the face's reacting atoms or the attacked inhibitor in place, as its first path had strayed. That can also bar a real path, such as one that pulls an atom out of the face. A second learned potential also annealed some of the best structures, and its structure is used where DFT found that clearly lower. A lower pose or path, or another reaction altogether, may exist.", "states": "All of these are r²SCAN+rVV10's, unless a key names another method. An atom's number is its place in the cell, and a bonded neighbour is any atom within about 1.3 times the sum of the covalent radii, which at a saddle can be a mere contact. Energies count from the surface before the step, with any arriving gas far away. A slab's gap and edges are those of the whole thin slab at its k-points, surface states and underside included, so they aren't the material's own. The dipole is the whole cell's, and is positive where its positive end is on top. The room above a site is the mean distance to the inhibitors' nearest heavy atom from points 1.5, 3 and 4.5 Å above it, each counted up to 6 Å. Positions are those of the precursor and the atoms that hold it, with the vacuum along +z.", "rates": "Rates are by transition-state theory, from each named method's energies on r²SCAN+rVV10's structures, with a value for each temperature. The spread is the range of the methods' logarithms. rev-vdW-DF2 and optB88-vdW are close kin, so their agreement shows little. Gases are ideal, with their translation, rigid rotation, symmetry number and spin. Calculated vibrations are r²SCAN+rVV10's harmonic ones, of the whole molecule and of the surface's light atoms that it engages. A small imaginary one counts as real, and any under 50 cm⁻¹ is raised to that. Vibrations from the clean face are r²SCAN+rVV10's harmonic ones for the same sort of state without the inhibitor, so they leave out any entropy that crowding takes. Estimated vibrations come from a rule of ours, which turns a gas's rigid motions into soft vibrations and is fitted to calculated ones, so their prefactors are only typical ones. On 919 calculated states, most of them outside that fit, it misses the free energy's thermal part by 12% on average (about 13-fold in a rate at 280 °C), and by far more with bulky ligands, so it's shifted to match a like calculated state where there is one. Every site is taken to cover 0.2 nm², to match the calculated one, to ignore its neighbours and to trap each molecule that strikes it while it's empty. Desorption follows from that by detailed balance. “At once” marks a constant over kT/h, about 10¹³ s⁻¹, where this theory fails and no spread is given. A reaction's rate is how fast an unreacted site is converted for good, if that were its only reaction. A product can fall back until its by-product leaves, or until a further step uses it up, which is assumed to take a second. Only the time that a site spends unreacted is counted, so a rate can exceed that step's. The rate includes the wait for a molecule, so it can't exceed the collisions, and methods that all reach that limit may still differ on the barrier. Tunnelling, other conformers and a weakly bound molecule's free gliding are left out, so the spread isn't the whole error. These are single steps on an ideal face, and not rates of growth."}, "known_errors": ["This method's transition states missed our check against measurements: r²SCAN+rVV10 put 18 of 19, mostly of small molecules on silicon and metals, lower against the gas than experiments do, and was off by 0.38 eV on average (76% of their mean size, or 3.7 decades in a rate at 250 °C), and rev-vdW-DF2 by 0.30 eV (59%). A second check judged r²SCAN+rVV10's mean errors by pass marks that we fixed beforehand. Its measurements are mostly of small molecules, and its desorptions mostly of weakly bound ones, near 200 K. The 55 free-energy barriers to desorption from metals were 22% off, mostly too high, which passes, but is no better than guessing one value for all (rev-vdW-DF2 was 30% off, mostly too low, and misses). Without Au and Ag r²SCAN+rVV10's error is 32%, which would miss. The 31 on bare oxides and graphite were 18% off, which passes (rev-vdW-DF2 was 29% off, and misses). The 20 prefactors of desorption were 1.5 decades off, mostly too high, which only just passes, but is no better than guessing one value for all. The 16 free-energy barriers to a first reaction on metals were 26% off, mostly too low, which misses (rev-vdW-DF2 was 26% off, mostly too low, and misses). The 14 free-energy barriers to a layer's decomposition on metals were 51% off, mostly too high, which misses, and is no better than guessing one value for all (rev-vdW-DF2 was 50% off, and misses). The worst was four times too high, in a perfect layer that left its fragments no free site, and 3 more layers gave no value. The 10 chances that a precursor reacts at a collision were 4.2 decades off, too high in 8, which misses, and is no better than guessing one value for all (rev-vdW-DF2 was 4.0 decades off, too high in 8, and misses). About half of those references are our estimates from the dose that saturates a face, whereas the calculation is for its best site. The 12 chances that H₂ or CH₄ reacts at a collision with a metal were 1.6 decades off, too high in 12, which passes (rev-vdW-DF2 was 1.0 decades off, too high in 10, and passes). The 43 full layers' densities were 27% off, which misses. On metals the outcome was right for 42 of 43 molecules that react on heating, and 18 of 27 that leave whole, which misses. Another 5 of its slowest cases hadn't ended. No rate was checked for a precursor of Mo, Ru or Hf, on a native oxide, or for any precursor on a layer.", "The layer is one packing in a small periodic cell, on an ideal slab, and a missing molecule repeats in every cell. A real layer has a range of gaps, and boundaries and dirt, and can spread aside to make room. A co-reactant can also change it, as by hydrolysing a silane's remaining ligands. So these numbers don't say whether a real film grows. No barrier in a layer has been checked against a measurement.", "Forty cases on layers were searched again, from another seed and with twice the effort. In r²SCAN+rVV10, 76 bound states moved by 0.06 eV on average (5% of the binding), and three were lower by 0.2 to 0.9 eV. 126 reactions' tops moved by 0.15 eV (13% of their mean distance from the gas's level): 12 were lower by 0.2 to 1.3 eV, and 14 higher by 0.2 to 1.0. So the fastest rate at 250 °C moved over a hundredfold on 17 of 75 faces. Both searches share their potentials and their rules for sites, and can miss the same path.", "Outside the rates, energies are electronic ones, extrapolated to no smearing, with no zero-point, thermal or entropy terms and no spin–orbit coupling. They hold for this slab and coverage, and the slab's size wasn't varied for this case.", "These are calculated steps on ideal slabs, and no forecast of whether or where a film grows, even where the methods agree. A rule that we built on such steps called 22 of 50 published cases of selective deposition rightly (44%), where always saying “no selectivity” gets 25.", "The Si₃N₄ slab isn't in its lowest form. The values here count from the slab as it was prepared, unless they say otherwise."], "doubts": ["This is one patch of 1.2 nm² of one glass, whose sites differ from each other and from other patches'. Its top has tetrahedra that share an edge, which may be unusually reactive."], "on_the_full_layer": {"the_layer_alone": {"room_above_the_roomiest_site_Å": 2.3, "gap_eV": {"r²SCAN+rVV10": 2.79, "HSE06-D3(BJ)": 3.81}, "band_edges_from_the_vacuum_eV": {"r²SCAN+rVV10": {"highest_filled": -5.1, "lowest_empty": -2.31}, "HSE06-D3(BJ)": {"highest_filled": -5.69, "lowest_empty": -1.87}}, "dipole_e_Å": 0.11}, "binding": {"value": {"quantity": "adsorption energy of the whole precursor, which is negative where it binds", "eV": {"r²SCAN+rVV10": -1.54, "HSE06-D3(BJ)": -1.71, "optB88-vdW": -1.57, "rev-vdW-DF2": -1.36}, "agreement": "The slab's 4 methods with dispersion agree on the sign, and span 0.35 eV, or 23% of r²SCAN+rVV10's value."}, "held_by": "bonding of its Hf to an inhibitor's O", "shortest_distances_Å": {"its Hf to an inhibitor's O": 2.09}, "height_of_its_Hf_above_the_undisturbed_layer's_highest_heavy_atom_Å": 2.1, "bader_charge_of_the_bound_molecule_e": -0.05}, "reactions": [{"sort": "exchange of its I with the face's N–H", "equation": "N–H* + HfI₄ → N–HfI₃* + HI"}, {"sort": "an attack at the O that anchors the inhibitor, with a ligand going to the face's Si", "equation": "[C₅H₇O₂]* + HfI₄ → I* + [C₅H₇O₂]HfI₃"}], "not_searched": ["The clean face's reaction HfI₄ → HfI₃* + I* wasn't searched here."], "rates": {"celsius": [150, 250, 350], "gas_pressure_Pa": 10, "log10_collisions_with_a_site_per_second": [4.0, 3.9, 3.9], "the_whole_molecule": {"vibrations": "estimated", "entropy_of_adsorption_J_per_mol_K_at_250_C_and_1_bar": -231, "desorption": {"log10_prefactor_per_second_at_250_C": 19.8, "arrhenius_activation_energy_eV_at_250_C": {"r²SCAN+rVV10": 1.47, "rev-vdW-DF2": 1.29, "optB88-vdW": 1.5, "HSE06-D3(BJ)": 1.64}, "log10_rate_constant_per_second": {"r²SCAN+rVV10": [2.2, 5.6, 7.9], "rev-vdW-DF2": [4.4, 7.3, 9.3], "optB88-vdW": [1.9, 5.4, 7.7], "HSE06-D3(BJ)": [0.2, 4.0, 6.5], "spread": [4.2, 3.3, 2.8]}}, "log10_share_of_sites_taken_if_it_did_not_react": {"r²SCAN+rVV10": [0.0, -1.7, -4.0], "rev-vdW-DF2": [-0.5, -3.4, -5.4], "optB88-vdW": [0.0, -1.4, -3.8], "HSE06-D3(BJ)": [0.0, -0.3, -2.6], "spread": [0.5, 3.1, 2.8]}}, "reactions": [{"equation": "N–H* + HfI₄ → N–HfI₃* + HI"}, {"equation": "[C₅H₇O₂]* + HfI₄ → I* + [C₅H₇O₂]HfI₃, where the inhibitor's group is in square brackets", "vibrations": "estimated", "over_its_transition_state_from_the_bound_molecule": {"log10_prefactor_per_second_at_250_C": 13.1, "arrhenius_activation_energy_eV_at_250_C": {"r²SCAN+rVV10": 3.93, "rev-vdW-DF2": 3.88, "optB88-vdW": 3.83, "HSE06-D3(BJ)": 4.0}, "log10_rate_constant_per_second": {"r²SCAN+rVV10": [-33.6, -24.7, -18.6], "rev-vdW-DF2": [-33.1, -24.3, -18.3], "optB88-vdW": [-32.5, -23.8, -17.8], "HSE06-D3(BJ)": [-34.6, -25.5, -19.3], "spread": [2.1, 1.7, 1.5]}}, "log10_reverse_rate_constant_per_second": {"r²SCAN+rVV10": [-23.5, -16.5, -11.8], "rev-vdW-DF2": [-23.4, -16.4, -11.7], "optB88-vdW": [-22.7, -15.9, -11.2], "HSE06-D3(BJ)": [-26.3, -18.7, -13.6], "spread": [3.6, 2.8, 2.4]}, "desorption_of_its_by_product": "at once", "log10_chance_that_a_colliding_molecule_reacts_before_it_leaves": {"r²SCAN+rVV10": [-35.9, -30.3, -26.5], "rev-vdW-DF2": [-37.5, -31.6, -27.6], "optB88-vdW": [-34.4, -29.1, -25.5], "HSE06-D3(BJ)": [-34.8, -29.4, -25.7], "spread": [3.1, 2.5, 2.1]}, "log10_rate_per_site_per_second_if_it_were_the_only_reaction": {"r²SCAN+rVV10": [-33.7, -26.4, -22.6], "rev-vdW-DF2": [-33.6, -27.7, -23.7], "optB88-vdW": [-32.5, -25.2, -21.6], "HSE06-D3(BJ)": [-34.6, -25.8, -21.8], "spread": [2.1, 2.5, 2.1]}}]}}, "on_the_layer_with_one_molecule_missing": {"the_layer_alone": {"room_above_the_roomiest_site_Å": 3.8, "gap_eV": {"r²SCAN+rVV10": 2.86, "HSE06-D3(BJ)": 3.88}, "band_edges_from_the_vacuum_eV": {"r²SCAN+rVV10": {"highest_filled": -5.27, "lowest_empty": -2.4}, "HSE06-D3(BJ)": {"highest_filled": -5.87, "lowest_empty": -1.99}}, "dipole_e_Å": 0.0}, "binding": {"value": {"quantity": "adsorption energy of the whole precursor, which is negative where it binds", "eV": {"r²SCAN+rVV10": -1.66, "HSE06-D3(BJ)": -1.79, "optB88-vdW": -1.67, "rev-vdW-DF2": -1.44, "ωB97M-V": -1.74}, "agreement": "The slab's 5 methods with dispersion agree on the sign, and span 0.35 eV, or 21% of r²SCAN+rVV10's value."}, "held_by": "bonding of its Hf to an inhibitor's O", "shortest_distances_Å": {"its Hf to an inhibitor's O": 2.07}, "height_of_its_Hf_above_the_undisturbed_layer's_highest_heavy_atom_Å": 1.8, "bader_charge_of_the_bound_molecule_e": -0.05}, "reactions": [{"sort": "exchange of its I with the face's N–H", "equation": "N–H* + HfI₄ → N–HfI₃* + HI"}, {"sort": "an attack at the O that anchors the inhibitor, with a ligand going to the face's Si", "equation": "[C₅H₇O₂]* + HfI₄ → I* + [C₅H₇O₂]HfI₃", "outcome": "DFT converged a saddle, which in the learned potential leads from the whole precursor to the products. On the way in between the inhibitors, the potential found no hump that lay above both its own top of the reaction and a level 1.1 eV under the gas.", "values": [{"quantity": "energy of the saddle, from the layer and the gas apart", "eV": {"r²SCAN+rVV10": 0.46, "HSE06-D3(BJ)": 0.28, "optB88-vdW": 0.32, "rev-vdW-DF2": 0.63, "ωB97M-V": 0.18}, "agreement": "The slab's 5 methods with dispersion agree on the sign, and span 0.45 eV, or 98% of r²SCAN+rVV10's value."}, {"quantity": "barrier, from the bound precursor to the saddle", "eV": {"r²SCAN+rVV10": 2.12, "HSE06-D3(BJ)": 2.06, "optB88-vdW": 1.99, "rev-vdW-DF2": 2.07, "ωB97M-V": 1.92}, "agreement": "The slab's 5 methods with dispersion span 0.20 eV, or 9% of r²SCAN+rVV10's value."}, {"quantity": "reaction energy with all the products on the surface, from the layer and the gas apart", "eV": {"r²SCAN+rVV10": -1.35, "HSE06-D3(BJ)": -1.52, "optB88-vdW": -1.42, "rev-vdW-DF2": -1.21, "ωB97M-V": -1.45}, "agreement": "The slab's 5 methods with dispersion agree on the sign, and span 0.31 eV, or 23% of r²SCAN+rVV10's value."}, {"quantity": "reaction energy with its last product in the gas, from the layer and the gas apart", "eV": {"r²SCAN+rVV10": -0.52, "HSE06-D3(BJ)": -0.51, "optB88-vdW": -0.33, "rev-vdW-DF2": -0.46, "ωB97M-V": -0.44}, "agreement": "The slab's 5 methods with dispersion agree on the sign, and span 0.19 eV, or 37% of r²SCAN+rVV10's value."}], "states": [{"state": "the reaction's top", "energy_eV": 0.46, "lengths_Å": {"Hf139–O117": 2.38, "I140–Si71": 4.31, "Hf139–I140": 2.78, "O117–Si71": 2.65}, "height_of_its_Hf_above_the_undisturbed_layer's_highest_heavy_atom_Å": 0.0, "bonded_neighbours_Å": {"Si71": "N66 1.71, N70 1.71, N58 1.73", "O117": "C115 1.31, Hf139 2.38", "Hf139": "O113 2.08, O117 2.38, I143 2.75, I140 2.78, I141 2.80, I142 2.81", "I140": "Hf139 2.78"}, "bader_charges_e": {"Si71": 3.01, "O117": -1.27, "Hf139": 2.28, "I140": -0.55}, "gap_eV": {"r²SCAN+rVV10": 1.88, "HSE06-D3(BJ)": 2.51}, "dipole_e_Å": -1.11}, {"state": "the products on the surface", "energy_eV": -1.35, "lengths_Å": {"Hf139–O117": 2.07, "I140–Si71": 2.49, "Hf139–I140": 4.1, "O117–Si71": 5.79}, "height_of_its_Hf_above_the_undisturbed_layer's_highest_heavy_atom_Å": 2.0, "bonded_neighbours_Å": {"Si71": "N66 1.75, N70 1.77, N58 1.79, I140 2.49", "O117": "C115 1.28, Hf139 2.07", "Hf139": "O113 2.03, O117 2.07, I141 2.69, I142 2.75, I143 2.76", "I140": "Si71 2.49"}, "bader_charges_e": {"Si71": 2.95, "O117": -1.25, "Hf139": 2.31, "I140": -0.6}, "gap_eV": {"r²SCAN+rVV10": 2.16, "HSE06-D3(BJ)": 3.08}, "dipole_e_Å": -0.63}, {"state": "the surface without what leaves", "energy_eV": -0.52, "lengths_Å": {"I140–Si71": 2.5}, "bonded_neighbours_Å": {"Si71": "N66 1.74, N70 1.76, N58 1.79, I140 2.50", "I140": "Si71 2.50"}, "bader_charges_e": {"Si71": 2.96, "I140": -0.62}, "gap_eV": {"r²SCAN+rVV10": 2.82, "HSE06-D3(BJ)": 3.83}, "dipole_e_Å": 0.18}]}], "not_searched": ["The clean face's reaction HfI₄ → HfI₃* + I* wasn't searched here."], "rates": {"celsius": [150, 250, 350], "gas_pressure_Pa": 10, "log10_collisions_with_a_site_per_second": [4.0, 3.9, 3.9], "the_whole_molecule": {"vibrations": "estimated", "entropy_of_adsorption_J_per_mol_K_at_250_C_and_1_bar": -201, "desorption": {"log10_prefactor_per_second_at_250_C": 18.2, "arrhenius_activation_energy_eV_at_250_C": {"r²SCAN+rVV10": 1.62, "rev-vdW-DF2": 1.39, "optB88-vdW": 1.62, "HSE06-D3(BJ)": 1.74, "ωB97M-V": 1.69}, "log10_rate_constant_per_second": {"r²SCAN+rVV10": [-1.1, 2.6, 5.1], "rev-vdW-DF2": [1.6, 4.8, 7.0], "optB88-vdW": [-1.1, 2.6, 5.1], "HSE06-D3(BJ)": [-2.5, 1.5, 4.2], "ωB97M-V": [-2.0, 1.9, 4.5], "spread": [4.1, 3.3, 2.8]}}, "log10_share_of_sites_taken_if_it_did_not_react": {"r²SCAN+rVV10": [0.0, 0.0, -1.2], "rev-vdW-DF2": [0.0, -0.9, -3.0], "optB88-vdW": [0.0, 0.0, -1.2], "HSE06-D3(BJ)": [0.0, 0.0, -0.4], "ωB97M-V": [0.0, 0.0, -0.7], "spread": [0.0, 0.9, 2.6]}}, "reactions": [{"equation": "N–H* + HfI₄ → N–HfI₃* + HI"}, {"equation": "[C₅H₇O₂]* + HfI₄ → I* + [C₅H₇O₂]HfI₃, where the inhibitor's group is in square brackets", "vibrations": "calculated and estimated", "over_its_transition_state_from_the_bound_molecule": {"log10_prefactor_per_second_at_250_C": 13.1, "arrhenius_activation_energy_eV_at_250_C": {"r²SCAN+rVV10": 2.17, "rev-vdW-DF2": 2.12, "optB88-vdW": 2.04, "HSE06-D3(BJ)": 2.11, "ωB97M-V": 1.97}, "log10_rate_constant_per_second": {"r²SCAN+rVV10": [-12.7, -7.8, -4.4], "rev-vdW-DF2": [-12.1, -7.3, -4.0], "optB88-vdW": [-11.2, -6.5, -3.4], "HSE06-D3(BJ)": [-12.0, -7.2, -3.9], "ωB97M-V": [-10.3, -5.9, -2.8], "spread": [2.4, 1.9, 1.6]}}, "log10_reverse_rate_constant_per_second": {"r²SCAN+rVV10": [-9.0, -4.7, -1.9], "rev-vdW-DF2": [-9.3, -5.0, -2.1], "optB88-vdW": [-8.1, -4.1, -1.3], "HSE06-D3(BJ)": [-8.8, -4.6, -1.7], "ωB97M-V": [-6.8, -3.0, -0.4], "spread": [2.5, 2.0, 1.7]}, "desorption_of_its_by_product": {"log10_prefactor_per_second_at_250_C": 19.6, "arrhenius_activation_energy_eV_at_250_C": {"r²SCAN+rVV10": 0.78, "rev-vdW-DF2": 0.7, "optB88-vdW": 1.04, "HSE06-D3(BJ)": 0.96, "ωB97M-V": 0.96}, "log10_rate_constant_per_second": {"r²SCAN+rVV10": [10.2, 12.0, "at once"], "rev-vdW-DF2": [11.3, 12.9, "at once"], "optB88-vdW": [7.2, 9.6, 11.2], "HSE06-D3(BJ)": [8.1, 10.3, 11.8], "ωB97M-V": [8.1, 10.3, 11.8], "spread": [4.1, 3.3, null]}}, "log10_chance_that_a_colliding_molecule_reacts_before_it_leaves": {"r²SCAN+rVV10": [-11.6, -10.4, -9.5], "rev-vdW-DF2": [-13.7, -12.1, -10.9], "optB88-vdW": [-10.0, -9.1, -8.5], "HSE06-D3(BJ)": [-9.5, -8.7, -8.1], "ωB97M-V": [-8.4, -7.8, -7.3], "spread": [5.3, 4.3, 3.6]}, "log10_rate_per_site_per_second_if_it_were_the_only_reaction": {"r²SCAN+rVV10": [-12.7, -7.8, -5.7], "rev-vdW-DF2": [-12.1, -8.2, -7.0], "optB88-vdW": [-11.2, -6.6, -4.6], "HSE06-D3(BJ)": [-12.0, -7.2, -4.4], "ωB97M-V": [-10.3, -5.9, -3.5], "spread": [2.4, 2.3, 3.5]}}]}}, "run_times": ["annealing of the layer with the learned potential PET-MAD and D3(BJ), 2 runs (138 to 149 atoms): 452 to 806 s each on 16 vCPUs (AMD EPYC).", "search for the precursor's poses on the layer with the learned potential PET-MAD and D3(BJ), 2 runs (143 to 154 atoms): 720 to 898 s each on 16 vCPUs (AMD EPYC, Intel Xeon).", "search for the precursor's reaction in the layer with the learned potential PET-MAD and D3(BJ), 5 runs (143 to 154 atoms): 1,560 to 3,778 s each on 16 vCPUs (AMD EPYC, Intel Xeon).", "r²SCAN+rVV10 relaxation of a molecule in the DFT code, with the learned potential PET-MAD choosing the steps, 2 runs (2 to 5 atoms): 14 to 18 s each on 8 vCPUs (AMD EPYC).", "r²SCAN+rVV10 single point of a molecule in the DFT code, with a search for lower electronic states, 2 runs (2 to 5 atoms): 31 to 34 s each on 8 vCPUs (AMD EPYC).", "r²SCAN+rVV10 relaxation, with the learned potential PET-MAD choosing the steps, 18 runs (125 to 154 atoms): 25 to 385 s each on 16 vCPUs (AMD EPYC, Intel Xeon).", "anneals by molecular dynamics, and relaxations with a learned potential, and not DFT, 5 runs (143 to 154 atoms): 63 to 224 s each on one shared H100.", "r²SCAN+rVV10 single point, with a search for lower electronic states, 13 runs (125 to 154 atoms): 64 to 548 s each on 16 vCPUs (AMD EPYC, Intel Xeon).", "r²SCAN+rVV10 held relaxation, with the learned potential PET-MAD choosing the steps (154 atoms): 93 s on 16 vCPUs (AMD EPYC).", "r²SCAN+rVV10 search for a saddle in the DFT code, with the learned potential PET-MAD choosing the steps, 4 runs (143 to 154 atoms): 81 to 668 s each on 16 vCPUs (AMD EPYC, Intel Xeon).", "search for a free molecule's chelates with the learned potential PET-MAD and D3(BJ), 2 runs (18 atoms): 32 to 38 s each on 8 vCPUs (AMD EPYC, Intel Xeon).", "r²SCAN+rVV10 relaxation of a molecule in the DFT code, with the learned potential PET-MAD choosing the steps, 3 runs (18 atoms): 37 to 185 s each on 16 vCPUs (AMD EPYC, Intel Xeon).", "r²SCAN+rVV10 single point of a molecule in the DFT code, with a search for lower electronic states, 3 runs (18 atoms): 122 to 913 s each on 16 vCPUs (Intel Xeon).", "rev-vdW-DF2 single point, with a search for lower electronic states, 2 runs (138 to 149 atoms): 56 to 57 s each on 16 vCPUs (AMD EPYC, Intel Xeon).", "optB88-vdW single point, with a search for lower electronic states, 2 runs (138 to 149 atoms): 56 to 60 s each on 16 vCPUs (AMD EPYC, Intel Xeon).", "HSE06-D3(BJ) single point, with a search for lower electronic states, 2 runs (138 to 149 atoms): 16 to 21 s each on one H200.", "rev-vdW-DF2 single point of a molecule in the DFT code, with a search for lower electronic states, 2 runs (2 to 5 atoms): 19 to 20 s each on 8 vCPUs (AMD EPYC).", "optB88-vdW single point of a molecule in the DFT code, with a search for lower electronic states, 2 runs (2 to 5 atoms): 20 to 61 s each on 8 vCPUs (AMD EPYC, Intel Xeon).", "HSE06-D3(BJ) single point of a molecule in the DFT code, with a search for lower electronic states (5 atoms): 12 s on one H200.", "rev-vdW-DF2 single point of a molecule in the DFT code, with a search for lower electronic states, 2 runs (18 atoms): 81 to 288 s each on 16 vCPUs (Intel Xeon).", "optB88-vdW single point of a molecule in the DFT code, with a search for lower electronic states, 2 runs (18 atoms): 67 to 73 s each on 16 vCPUs (Intel Xeon).", "HSE06-D3(BJ) single point of a molecule in the DFT code, with a search for lower electronic states, 2 runs (18 atoms): 50 to 144 s each on 16 vCPUs (AMD EPYC, Intel Xeon).", "rev-vdW-DF2 single points on 5 structures in the DFT code, with a search for lower electronic states (154 atoms): 638 s on 16 vCPUs (Intel Xeon).", "optB88-vdW single points on 5 structures in the DFT code, with a search for lower electronic states (154 atoms): 211 s on 16 vCPUs (AMD EPYC).", "HSE06-D3(BJ) single points on 5 structures in the DFT code, with a search for lower electronic states (154 atoms): 1,244 s on 16 vCPUs (Intel Xeon).", "ωB97M-V single point, with a search for lower electronic states (138 atoms): 36 s on one H200.", "ωB97M-V single point of a molecule in the DFT code, with a search for lower electronic states (5 atoms): 14 s on one H200.", "HSE06-D3(BJ) single point of a molecule in the DFT code, with a search for lower electronic states (2 atoms): 22 s on 8 vCPUs (AMD EPYC).", "ωB97M-V single point of a molecule in the DFT code, with a search for lower electronic states (2 atoms): 65 s on 8 vCPUs (AMD EPYC).", "ωB97M-V single point of a molecule in the DFT code, with a search for lower electronic states (18 atoms): 576 s on 16 vCPUs (Intel Xeon).", "rev-vdW-DF2 single points on 6 structures in the DFT code, with a search for lower electronic states (143 atoms): 312 s on 16 vCPUs (Intel Xeon).", "optB88-vdW single points on 6 structures in the DFT code, with a search for lower electronic states (143 atoms): 792 s on 16 vCPUs (Intel Xeon).", "HSE06-D3(BJ) single points on 6 structures in the DFT code, with a search for lower electronic states (143 atoms): 906 s on 16 vCPUs (AMD EPYC).", "ωB97M-V single points on 6 structures in the DFT code, with a search for lower electronic states (143 atoms): 11,935 s on 16 vCPUs (Intel Xeon).", "r²SCAN+rVV10 force constants by finite differences in the DFT code, 2 runs (138 to 143 atoms): 385 to 1,169 s each on 16 vCPUs (Intel Xeon).", "r²SCAN+rVV10 force constants by finite differences in the DFT code (5 atoms): 134 s on 8 vCPUs (AMD EPYC)."]}